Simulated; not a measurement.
{"formula": "CaZn2IrO6", "space_group": "C2/c", "property": "band gap and magnetic moments under pressure", "method": {"name": "r²SCAN, from cells of slightly less and more volume with the shape and atoms relaxed, at 0 K", "program": "dft", "known_error": "In our tests of r²SCAN on nine mostly stiff crystals without moments, the gap's dE/d ln V was on average 1.0 eV from the measured one and its dE/dP 7 meV per GPa, though a soft crystal's error per GPa can be many times that, and those tests say nothing of a magnet's slopes."}, "notes": ["The slopes leave out spin–orbit coupling, which can change them.", "The remaining notes are on the crystal's structure and ground state.", "The magnetic orders were compared without spin–orbit coupling, which is strong on Ir, and can change which is lowest.", "r²SCAN can choose the wrong magnetic order, or give one to a crystal that really has none."], "caution": "Some of these results are doubtful; see the notes after them.", "values": {"gap_slope_with_pressure_meV_per_GPa": -10.8, "gap_slope_with_log_volume_eV": 1.45, "least_direct_gap_slope_with_log_volume_eV": 0.7, "log_moment_slope_with_log_volume": 0.35, "hydrostatic_bulk_modulus_GPa": 135}, "structure": {"cell": {"a": 9.416, "b": 9.428, "c": 5.55, "beta": 96.28}, "sites": [["Ca", "4e", 0, 0.0906, 0.25], ["Zn", "8f", 0.1778, 0.4075, 0.3015], ["Ir", "4e", 0, 0.7277, 0.25], ["O", "8f", 0.1039, 0.2707, 0.0624], ["O", "8f", 0.1164, 0.1156, 0.6375], ["O", "8f", 0.1275, 0.4122, 0.6369]], "relaxed_in": "r²SCAN", "starting_structure": "a calculated one from the Alexandria database"}, "ground_state": {"method": "r²SCAN", "program": "dft", "energy_above_hull_meV_per_atom": 56, "band_gap_eV": 0.46, "band_gap_with_spin_orbit_eV": 0.42, "magnetic_order": "antiferromagnetic"}, "notes_on_the_results": {"notes": ["With 2% less and more volume (steps of 0.02 in ln V), and the shape and atoms relaxed, in the same magnetic order, the pressure changes by +2.80 and −2.59 GPa, which is a bulk modulus of 135 GPa. Each 1% of volume changes a by 0.51%, b by 0.30% and c by 0.19%, and the angles too.", "The r²SCAN gap changes by −30 meV when squeezed and by +28 meV when stretched, so dE/d ln V is 1.45 eV and dE/dP is −10.8 meV per GPa.", "The least direct gap changes by −14 meV when squeezed and by +14 meV when stretched, so its dE/d ln V is 0.70 eV and its dE/dP is −5.2 meV per GPa.", "The integral of the spin density's size, which is 0.27 μB per atom, changes by −0.73% when squeezed and by +0.69% when stretched, so d ln m/d ln V is 0.35.", "A slope of under 1 eV in the volume is within the method's error, so even its sign is unsure.", "The remaining notes are on the crystal's structure and ground state.", "Without a U, the gap in r²SCAN of a compound with moments on an open d shell can be several times too narrow."]}, "run_times": {"this_property": ["r²SCAN relaxation in a fixed cell, 7 runs (20 atoms, 160 k-points, spin-polarised): from 57 s (2 steps) to 3.3 min (5 steps) on 16 vCPUs (Intel Xeon), summing to 13 min.", "r²SCAN single point with band energies, 3 runs (20 atoms, 160 k-points, spin-polarised): from 22 s (bands at 51 k-points) to 49 s (bands at 54 k-points) on 16 vCPUs, summing to 1.9 min.", "Together these used 3.9 vCPU-hours."]}}